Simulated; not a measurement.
{"formula": "Ti11CuP8", "space_group": "Pbam", "property": "Bader charges", "method": {"name": "r²SCAN, with Bader's analysis of the density", "program": "our DFT code", "known_error": "In our tests on over 100 crystals, our DFT code's and VASP's mean charges of an element differed by 0.01 e in the median, and by about 0.3 e at most, in perchlorates, where our DFT code's match a calculation with all the electrons."}, "notes": ["Sites are numbered by element in the order of the structure's list, and are given only where an element's atoms differ by 0.05 e or more.", "A Bader charge is not an oxidation state: in a salt it's usually smaller, and in an alloy it also counts how the atoms share the space.", "Our own script averages the atoms' charges, and gives any maximum of the density on a bond between two like atoms of a non-metal or metalloid to those atoms.", "Electrons between the atoms, as in an electride, count as an atom's unless the density has a maximum there."], "caution": "The crystal's structure or ground state is in some doubt; see the notes after the results.", "structure": {"cell": {"a": 9.368, "b": 18.378, "c": 3.456}, "sites": [["Ti", "2a", 0, 0, 0], ["Ti", "4g", 0.0086, 0.2723, 0], ["Ti", "4g", 0.1428, 0.5878, 0], ["Ti", "4g", 0.1906, 0.4333, 0], ["Ti", "4h", 0.1002, 0.1463, 0.5], ["Ti", "4h", 0.2295, 0.8022, 0.5], ["Cu", "2d", 0, 0.5, 0.5], ["P", "4g", 0.0839, 0.8673, 0], ["P", "4g", 0.2466, 0.2074, 0], ["P", "4h", 0.0416, 0.3703, 0.5], ["P", "4h", 0.2059, 0.0219, 0.5]], "relaxed_in": "r²SCAN", "starting_structure": "a calculated one from the Materials Project"}, "values": {"mean_charges_e": {"Ti": 1.34, "Cu": -0.46, "P": -1.78}, "charges_of_unlike_sites_e": {"Ti1": 1.48, "Ti2": 1.22, "Ti3": 1.35, "Ti4": 1.36, "Ti5": 1.35, "Ti6": 1.34, "P1": -1.78, "P2": -1.84, "P3": -1.78, "P4": -1.72}, "mean_basin_volumes_Å3": {"Ti": 10.4, "Cu": 14.0, "P": 21.1}}, "ground_state": {"method": "r²SCAN", "program": "our DFT code", "energy_above_hull_meV_per_atom": 11, "magnetic_order": "none", "kind_of_order_is_decided_in_this_method": false}, "notes_on_the_results": {"notes": ["The remaining notes are on the crystal's structure and ground state.", "The magnetic order is undecided, since the lowest states are too close to rank with confidence."]}, "run_times": {"this_property": ["Our DFT code, r²SCAN single point with Bader charges (40 atoms, 144 k-points): 91 s on 16 vCPUs (Intel Xeon)."]}}